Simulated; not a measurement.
{"formula": "Ba2AgGa", "space_group": "P2_1/m", "property": "Bader charges", "method": {"name": "r²SCAN, with Bader's analysis of the density", "program": "our DFT code", "known_error": "In our tests on over 100 crystals, our DFT code's and VASP's mean charges of an element differed by 0.01 e in the median, and by about 0.3 e at most, in perchlorates, where our DFT code's match a calculation with all the electrons."}, "notes": ["A Bader charge is not an oxidation state: in a salt it's usually smaller, and in an alloy it also counts how the atoms share the space.", "Our own script averages the atoms' charges, and gives any maximum of the density on a bond between two like atoms of a non-metal or metalloid to those atoms.", "Electrons between the atoms, as in an electride, count as an atom's unless the density has a maximum there."], "structure": {"cell": {"a": 6.268, "b": 4.898, "c": 9.516, "beta": 102.62}, "sites": [["Ba", "2e", 0.2127, 0.25, 0.4219], ["Ba", "2e", 0.7239, 0.25, 0.9341], ["Ag", "2e", 0.6728, 0.25, 0.2757], ["Ga", "2e", 0.18, 0.25, 0.771]], "relaxed_in": "r²SCAN", "starting_structure": "a calculated one from the Alexandria database"}, "values": {"mean_charges_e": {"Ba": 1.08, "Ag": -1.03, "Ga": -1.14}, "mean_basin_volumes_Å3": {"Ba": 34.1, "Ag": 36.3, "Ga": 38.0}}, "ground_state": {"method": "r²SCAN", "program": "our DFT code", "energy_above_hull_meV_per_atom": 37, "magnetic_order": "none"}, "run_times": {"this_property": ["Our DFT code, r²SCAN single point with Bader charges (8 atoms, 324 k-points): 17 s on 16 vCPUs (AMD EPYC)."]}}